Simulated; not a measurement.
{"formula": "Ti5AuAl2", "space_group": "I4/mmm", "property": "relaxed structure and formation energy", "method": {"name": "r²SCAN", "program": "our DFT code", "known_error": "On alloys and other crystals with few anions or none in our tests, it missed measured formation enthalpies by 0.05 eV per atom and volumes by 1.5% on average. Its competing phases and elements may have used any of our builds. Put on one zero, their energies agreed within 0.13 meV per atom in nine of ten, but about one magnetic run in fifty ended in another state."}, "notes": ["A learned potential took the relaxation's first steps, and DFT finished it. No distortion of lower symmetry was looked for, except any that an order of spins or orbitals brings, so the crystal may be unstable against one.", "The values with spin–orbit coupling rest on a further run, with no atom moved and the spins started along c. All the others leave it out. In our tests on six compounds, our DFT code and VASP differed by 0.01 eV per atom on average in the coupling's effect on the formation energy.", "The hull is built from a list of measured and predicted phases of these elements, in the same method. Most of those were relaxed by a learned potential and then loosely by DFT, which in a few left the potential's cell as it was.", "In our tests the cohesive energies of 22 transition metals missed by 0.4 eV per atom on average, and a compound carries its elements' errors in proportion.", "The states at the Fermi level are averaged over about 0.1 eV.", "A label such as Ti1 counts that element's sites, in the structure's order.", "The formation energy is relative to ω-Ti (lower in r²SCAN than its usual form), fcc Au and fcc Al.", "Our list of phases has no other structure of this formula, so none was compared.", "r²SCAN can give a metal moments that are too large, or that the real one lacks, and can choose the wrong order."], "caution": "Some of these results are doubtful; see the notes after them.", "structure": {"cell": {"a": 4.004, "c": 16.534}, "sites": [["Ti", "2a", 0, 0, 0], ["Ti", "8g", 0, 0.5, 0.128], ["Au", "2b", 0, 0, 0.5], ["Al", "4e", 0, 0, 0.2497]], "relaxed_in": "r²SCAN", "before_relaxation": {"source": "a calculated one from the Alexandria database", "space_group": "I4/mmm", "cell": {"a": 4.026, "c": 16.308}, "sites": [["Ti", "2a", 0, 0, 0], ["Ti", "8g", 0, 0.5, 0.1289], ["Au", "2b", 0, 0, 0.5], ["Al", "4e", 0, 0, 0.2496]]}}, "values": {"formation_energy_eV_per_atom": -0.353, "energy_above_hull_meV_per_atom": 65, "cohesive_energy_eV_per_atom": 4.61, "band_gap_eV": 0.0, "states_at_fermi_level_per_eV_per_atom": 0.69, "unenhanced_sommerfeld_coefficient_mJ_per_K2_per_mol_of_atoms": 1.62, "density_g_per_cm3": 6.14, "volume_Å3_per_atom": 16.57, "magnetic_order": "antiferromagnetic", "kind_of_order_is_decided_in_this_method": false, "net_moment_μB_per_formula_unit": 0.0, "formation_energy_with_spin_orbit_eV_per_atom": -0.368, "band_gap_with_spin_orbit_eV": 0.0, "states_at_fermi_level_with_spin_orbit_per_eV_per_atom": 0.7, "dimensions_of_bonding": 3, "is_polar": false, "nearest_neighbours_Å": {"Al–Al": 2.83, "Ti–Au": 2.83, "Ti–Ti": 2.83}, "neighbours": {"Ti1": "4 Au at 2.83 Å and 8 Ti at 2.91 Å [cuboctahedron]", "Ti2": "6 Ti (4 at 2.83 and 2 at 2.91 Å), 4 Al (2 at 2.84 and 2 at 2.85 Å) and 2 Au at 2.91 Å [cuboctahedron]", "Au": "12 Ti (4 at 2.83 and 8 at 2.91 Å) [cuboctahedron]", "Al": "4 Al at 2.83 Å and 8 Ti (4 at 2.84 and 4 at 2.85 Å) [cuboctahedron]"}, "lowest_mixture_of_other_formulas": [{"formula": "Ti6AuAl5", "space_group": "P2/m", "share_of_atoms": 0.5, "formation_energy_eV_per_atom": -0.478, "structure_is_by_analogy": true}, {"formula": "Ti3Au", "space_group": "Pm-3n", "share_of_atoms": 0.333, "formation_energy_eV_per_atom": -0.387, "structure_is_from": "the Materials Project"}, {"formula": "Ti3Al", "space_group": "P6_3/mmc", "share_of_atoms": 0.167, "formation_energy_eV_per_atom": -0.296, "structure_is_from": "the Materials Project"}], "energy_above_that_mixture_meV_per_atom": 65}, "notes_on_the_results": {"notes": ["The magnetic order is undecided, since the lowest states are too close to rank with confidence."]}, "run_times": {"relaxation_and_ground_state": ["The learned potential PET-MAD, first guess at the structure, which DFT may not use (8 atoms): 11 s on 4 vCPUs (Intel Xeon).", "Our DFT code, r²SCAN single point, 15 runs: from 7 s (8 atoms, 243 k-points, light settings) to 44 s (8 atoms, 784 k-points, spin-polarised) on 4 vCPUs (AMD EPYC), summing to 5.0 min.", "Our DFT code, r²SCAN single point, 5 runs (16 atoms, spin-polarised): from 8 s (144 k-points, light settings) to 24 s (392 k-points) on 16 vCPUs (AMD EPYC), summing to 79 s.", "Our DFT code, r²SCAN relaxation, 3 runs (spin-polarised): from 15 s (8 atoms, 400 k-points, 5 steps) to 17 s (16 atoms, 243 k-points, 5 steps) on 16 vCPUs (AMD EPYC), summing to 48 s.", "Our DFT code, r²SCAN single point with band energies (16 atoms, 392 k-points, bands at 103 k-points, spin-polarised): 28 s on 16 vCPUs (AMD EPYC).", "Our DFT code, r²SCAN single point with density of states (16 atoms, 98 k-points, 784-point k-mesh for the density of states, spin-polarised): 18 s on 16 vCPUs (AMD EPYC).", "Our DFT code, r²SCAN+SOC single point with density of states (16 atoms, 98 k-points, 784-point k-mesh for the density of states): 58 s on 16 vCPUs (AMD EPYC).", "Together these used 83 vCPU-minutes."]}}